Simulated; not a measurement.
{"formula": "Sr5MnFe4O10", "space_group": "Fmmm", "property": "magnetic ground state among collinear orders", "method": {"name": "r²SCAN+U (U = 1.7 eV on Mn and 2.5 eV on Fe)", "program": "dft", "known_error": "On oxides and halides with a U in our tests, it told rightly whether a magnet has a net moment or is an antiferromagnet in 158 of 184, missed measured ordered moments by 0.3 μB on average, and gave an order to 10 of 11 that really have none. Its competing phases and elements may have used any of our builds. Put on one zero, their energies agreed within 0.13 meV per atom in nine of ten, but about one magnetic run in fifty ended in another state."}, "notes": ["The moments are spins alone, and a site's is that within a sphere whose radius is about 0.4 of its atom's shortest bond.", "A label such as Mn1 counts that element's sites, in the structure's order.", "In our tests on oxides, the gap in r²SCAN with a U missed measured ones by 0.5 eV on average, and was about as often too wide as too narrow."], "caution": "Some of these results are doubtful; see the notes after them.", "structure": {"cell": {"a": 6.904, "b": 8.031, "c": 39.998}, "sites": [["Sr", "8f", 0.25, 0.25, 0.25], ["Sr", "16j", 0.25, 0.25, 0.0498], ["Sr", "16j", 0.25, 0.25, 0.1499], ["Mn", "4a", 0, 0, 0], ["Mn", "4b", 0, 0, 0.5], ["Fe", "8i", 0, 0, 0.0999], ["Fe", "8i", 0, 0, 0.2], ["Fe", "8i", 0, 0, 0.3], ["Fe", "8i", 0, 0, 0.4], ["O", "8h", 0, 0.2383, 0], ["O", "8i", 0, 0, 0.0488], ["O", "8i", 0, 0, 0.1501], ["O", "8i", 0, 0, 0.25], ["O", "8i", 0, 0, 0.3502], ["O", "8i", 0, 0, 0.4492], ["O", "16m", 0, 0.2474, 0.1], ["O", "16m", 0, 0.2498, 0.3]], "relaxed_in": "r²SCAN+U (U = 1.7 eV on Mn and 2.5 eV on Fe)", "starting_structure": "a calculated one from the Materials Project"}, "values": {"magnetic_order": "ferrimagnetic", "kind_of_order_is_decided_in_this_method": true, "net_moment_μB_per_formula_unit": 4.0, "magnetisation_T": 0.17, "site_moments_μB": {"Mn1": 2.87, "Mn2": 3.91, "Fe1": 3.37, "Fe2": -3.37, "Fe3": 3.38, "Fe4": -3.36, "O1": 0.05, "O2": 0.07, "O6": -0.05}, "list_of_orders": [{"order": "the ground state's order (spins opposed in none of the Mn1–Mn2 pairs at 3.45 Å, all of the Fe1–Fe4 pairs at 3.45 Å, none of the Fe1–Mn1 pairs at 4.00 Å, all of the Fe4–Mn2 pairs at 4.01 Å, all of the Fe3–Fe4 pairs at 4.01 Å and all of the Fe2–Fe3 pairs at 4.02 Å)", "energy_meV_per_magnetic_atom": -90}, {"order": "spins opposed in none of the Mn1–Mn2 pairs at 3.45 Å, all of the Fe1–Fe4 pairs at 3.45 Å, all of the Fe1–Mn1 pairs at 4.00 Å, none of the Fe4–Mn2 pairs at 4.01 Å, all of the Fe3–Fe4 pairs at 4.01 Å and all of the Fe2–Fe3 pairs at 4.02 Å", "energy_meV_per_magnetic_atom": -82}, {"order": "spins opposed in none of the Mn1–Mn2 pairs at 3.45 Å, all of the Fe1–Fe4 pairs at 3.45 Å, none of the Fe1–Mn1 pairs at 4.00 Å, all of the Fe4–Mn2 pairs at 4.01 Å, all of the Fe3–Fe4 pairs at 4.01 Å and 2/3 of the Fe2–Fe3 pairs at 4.02 Å", "energy_meV_per_magnetic_atom": -80}, {"order": "spins opposed in all of the Mn1–Mn2 pairs at 3.45 Å, all of the Fe1–Fe4 pairs at 3.45 Å, all of the Fe1–Mn1 pairs at 4.00 Å, all of the Fe4–Mn2 pairs at 4.01 Å, all of the Fe3–Fe4 pairs at 4.01 Å and all of the Fe2–Fe3 pairs at 4.02 Å", "energy_meV_per_magnetic_atom": -72}, {"order": "parallel spins", "energy_meV_per_magnetic_atom": 0}, {"order": "Fe opposed to Mn (spins opposed in none of the Mn1–Mn2 pairs at 3.45 Å, none of the Fe1–Fe4 pairs at 3.45 Å, all of the Fe1–Mn1 pairs at 4.00 Å, all of the Fe4–Mn2 pairs at 4.01 Å, none of the Fe3–Fe4 pairs at 4.01 Å and none of the Fe2–Fe3 pairs at 4.02 Å)", "energy_meV_per_magnetic_atom": 3.4}]}, "ground_state": {"method": "r²SCAN+U", "program": "dft", "energy_above_hull_meV_per_atom": 42}, "notes_on_the_results": {"notes": ["By their coarse meshes of k-points, the list's energies can be several meV off.", "The lowest calculated mixture of competing phases rests on the fitted energy of Fe, with which that metal's compounds are usually off by 0.1 eV for each of its atoms, and seldom by over 0.3. Alloys and other metal-rich compounds of Fe are left out in r²SCAN+U, and one of them might lower the mixture.", "Spins are opposed in all of the Fe1–Fe4 pairs at 3.45 Å and in all of the Fe2–Fe3 pairs at 3.45 Å. The pairs that O bridges at over 140° are Fe–O–Mn at 4.00 Å (180°), half opposed; Fe–O–Fe at 4.01 Å (180°), all opposed; and Mn–O–Mn at 4.02 Å (180°), all parallel.", "This is the lowest state found from 74 collinear starts. The list's distances and energies, per Mn or Fe atom, are from rougher runs with fewer k-points, on the structure relaxed from parallel spins. With the two compared states relaxed and with the full k-points, this state lies 92 meV per Mn or Fe atom below parallel spins. The list leaves out further states, from −77 up. In the list, the states at 0 and +3.4 are metals.", "The electrons with a U may settle in several states, and this is the lowest that a search found in this cell."]}}